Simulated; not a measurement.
{"formula": "NbCrB", "space_group": "Pnma", "property": "orbital make-up of the electronic states", "method": {"name": "r²SCAN, with Löwdin's projections of the states", "program": "our DFT code", "known_error": "In our tests on 61 crystals, our DFT code and VASP agreed within 0.05 eV on a centre and 1 point on a share nine times in ten, but another choice of orbitals often changes a share by 10 to 60% of itself, and typically moves a centre by 0.1 eV, or by 0.3 for an early metal's d and 0.7 for a metal's p."}, "notes": ["Our DFT code projects the states on free atoms' orbitals, made orthogonal by Löwdin's method, and our own script averages over energy, so counts and shares are approximate.", "A shell's centre is the mean energy of the middle 80% of its filled states, over all its element's atoms, and its marks are the means around their 10% and 90% points. Its count includes its share of the bonds, so a formally empty shell has one too.", "Energies are from the Fermi level, and states are counted down to −17 eV. A shell may have gaps between its marks, so its centre is a mean and needn't be a level. Weight in a distant band can pull a mark far out, and the centre too.", "Densities of states are of both spins, and are converged to about 5%, except beside narrow peaks and in dips. Those at the Fermi level are averaged over about 0.1 eV, so beside a steep edge they take in its tail.", "The rest of the states lies in shells that aren't named, such as most elements' outer s, or in no orbital, as between the atoms. Most metals' empty p shells aren't projected on, so their neighbours' counts and shares take in part of that weight.", "The remaining notes are on the crystal's structure and ground state.", "r²SCAN puts the magnetic metals Cr, Fe and Co too low in energy beside many of their compounds, so one that has been made can seem unstable, most of all where that element is among its competing phases."], "values": {"filled_shells": {"Nb 4d": {"electrons_per_atom": 4.1, "centre_eV": -2.87, "lower_mark_eV": -6.4, "upper_mark_eV": -1.0}, "Cr 3d": {"electrons_per_atom": 5.1, "centre_eV": -2.36, "lower_mark_eV": -4.9, "upper_mark_eV": -0.8}, "B 2p": {"electrons_per_atom": 2.6, "centre_eV": -3.36, "lower_mark_eV": -5.3, "upper_mark_eV": -1.5}}, "states_at_the_fermi_level_per_eV_per_atom": 0.4, "mean_states_per_eV_per_atom_in_ranges_from_the_fermi_level": {"−1.5 to 0 eV": 0.56, "−0.3 to 0 eV": 0.37, "0 to 0.3 eV": 0.41, "0 to 1.5 eV": 0.81}, "shares_at_the_fermi_level_percent": {"Cr 3d": 54, "Nb 4d": 38, "B 2p": 5, "the rest": 3}, "states_at_the_fermi_level_per_eV_per_atom_of_its_element": {"Nb 4d": 0.45, "Cr 3d": 0.65, "B 2p": 0.058}}, "structure": {"cell": {"a": 6.016, "b": 3.14, "c": 7.269}, "sites": [["Nb", "4c", 0.0374, 0.25, 0.1711], ["Cr", "4c", 0.1323, 0.25, 0.5561], ["B", "4c", 0.2622, 0.25, 0.8629]], "relaxed_in": "r²SCAN", "starting_structure": "a calculated one from the Open Quantum Materials Database"}, "ground_state": {"method": "r²SCAN", "program": "our DFT code", "energy_above_hull_meV_per_atom": 86, "magnetic_order": "none"}, "notes_on_the_results": {"notes": ["Within 1.5 eV of the Fermi level the density of states, per eV and atom and averaged over about 0.1 eV, is highest (1.26) at +1.25 eV. Within 1.5 eV of the Fermi level it is lowest (0.21) at −0.50 eV."]}, "run_times": {"this_property": ["Our DFT code, r²SCAN single point with density of states (12 atoms, 330 k-points, 2,079-point k-mesh for the density of states): 23 s on 16 vCPUs (AMD EPYC)."]}}